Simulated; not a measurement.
{"material": "amorphous Si₉₃Zr₇ oxynitride with 87% N", "nominal_atomic_percent": {"N": 50.66, "O": 7.57, "Si": 38.85, "Zr": 2.92}, "how_its_cells_were_made": "The learned potential PET-MAD-S 1.6 cooled 6 melts of about 101 atoms (starting temperature 3600 to 4000 K) at 79 to 87 K/ps, with its pressure corrected to DFT's, to 45% of their starting temperature, and then to 300 K in a few ps. VASP, in r²SCAN+rVV10 without spin, then relaxed each glass's atoms and volume at 0 K. Springs kept the hot anions from pairing. So fast a quench leaves more disorder than a real glass has, and the composition may really crystallise or unmix.", "cell": "Number 1 of 6. One cell's values scatter about the glass's.", "atoms_in_the_cell": {"N": 52, "O": 8, "Si": 40, "Zr": 3}, "structure": {"method": "A learned potential's quench, last relaxed in r²SCAN+rVV10 by our DFT code.", "cubic_cell_side_angstrom": 10.583, "positions_angstrom": {"N": [[9.48, 8.32, 2.41], [6.33, 4.94, 2.27], [6.47, 8.07, 9.46], [6.96, 8.27, 3.78], [9.56, 1.42, 2.79], [2.15, 4.18, 5.34], [3.71, 5.79, 3.25], [6.53, 5.83, 7.81], [7.86, 4.11, 6.39], [10.24, 3.77, 4.29], [8.38, 4.06, 9.32], [8.26, 6.38, 0.67], [5.28, 1.54, 10.52], [0.56, 10.18, 1.06], [4.66, 1.4, 2.72], [0.57, 6.46, 5.04], [9.51, 8.83, 4.8], [7.5, 8.79, 6.8], [4.07, 6.86, 9.08], [8.71, 9.22, 10.54], [6.21, 9.9, 1.36], [3.56, 1.46, 5.42], [1.83, 5.91, 7.59], [9.27, 1.39, 10.31], [5.34, 7.33, 1.68], [4.64, 3.66, 4.06], [0.79, 1.54, 5.36], [0.2, 4.85, 10.35], [4.19, 6.75, 6.34], [8.68, 1.63, 5.54], [1.77, 9.23, 4.79], [4.96, 9.38, 7.24], [8.71, 6.08, 4.1], [2.25, 0.36, 3.3], [10.08, 10.37, 7.02], [4.28, 3.99, 7.01], [9.86, 5.45, 7.71], [2.16, 3.02, 3.11], [8.83, 3.75, 1.4], [7.64, 3.45, 3.92], [7.18, 1.99, 1.7], [5.88, 1.98, 5.78], [0.09, 8.08, 6.92], [4.36, 1.33, 8.21], [6.12, 5.7, 5.03], [2.77, 8.41, 2.09], [1.67, 3.45, 8.18], [0.27, 7.42, 0.21], [2.59, 6.31, 0.68], [7.26, 2.01, 8.1], [4.6, 9.14, 3.87], [3.25, 10.15, 9.68]], "O": [[0.53, 9.76, 9.23], [6.7, 10.4, 9.17], [9.88, 2.3, 7.81], [2.4, 8.52, 7.94], [2.17, 10.58, 7.05], [2.78, 1.69, 0.73], [0.44, 5.66, 2.4], [5.95, 5.48, 10.36]], "Si": [[8.88, 2.01, 1.31], [5.28, 5.14, 3.59], [3.56, 10.02, 8.01], [3.67, 1.14, 10.06], [7.01, 9.32, 10.5], [3.08, 4.29, 3.88], [8.12, 4.98, 7.85], [5.28, 5.42, 6.6], [5.67, 6.55, 9.17], [2.53, 4.3, 7.02], [0.88, 9.49, 7.66], [9.06, 2.49, 4.09], [3.59, 6.87, 1.89], [0.5, 8.15, 5.14], [6.41, 9.07, 8.05], [0.35, 6.35, 6.77], [2.92, 1.67, 2.37], [8.74, 2.4, 8.97], [5.79, 8.72, 2.64], [5.97, 1.34, 8.97], [1.15, 3.04, 4.56], [6.52, 6.16, 1.12], [10.03, 10.35, 10.39], [7.69, 4.91, 4.87], [10.31, 5.46, 3.85], [9.32, 7.79, 0.8], [4.86, 2.01, 4.35], [9.06, 4.84, 0.13], [2.96, 9.35, 3.44], [0.98, 5.98, 0.85], [8.56, 7.82, 3.71], [9.1, 9.09, 6.45], [3.21, 7.02, 7.74], [10.06, 1.37, 6.48], [4.44, 2.26, 6.73], [7.39, 2.43, 6.38], [5.83, 1.04, 1.5], [0.67, 4.69, 8.7], [7.34, 3.61, 2.26], [2.15, 0.48, 5.23]], "Zr": [[5.57, 8.17, 5.47], [0.03, 10.19, 2.94], [1.98, 8.59, 0.16]]}}, "density": {"method": "The volume that VASP's r²SCAN+rVV10 gave after the learned potential's quench.", "known_error": "It was 4% from the measured density (root mean square) in 45 oxide glasses and dense films.", "g_per_cm3": 3.16}, "thermal_conductivity": {"method": "Calculated by the harmonic theory of Allen and Feldman, in r²SCAN+rVV10 without spin, by our plane-wave PAW DFT code. That relaxed the cell's atoms again at its volume, to 0.003 eV/Å, and found its force constants by perturbation theory, at 500 eV and Γ. They were interpolated to 4×4×4 wavevectors, with the long-ranged forces of the Born charges. A mode's diffusivity sums its couplings to the others by the heat flux, and we gave that sum's delta function a Gaussian's standard deviation of 1.7 meV, which is four spacings of the lower half of the modes. The modes have Bose–Einstein statistics, and the structure is frozen at every temperature. Anharmonicity, the long free paths of sound waves, any electrons' heat and a film's interfaces are left out.", "known_error": "It usually reads low, and it failed its check on films. For about 55 bulk oxide glasses at room temperature, it gave a median 0.8 of the measured value, and 0.65 to 1.1 for eight in ten. About a quarter of those were measured as diffusivities, which we multiplied by our own heat capacities. For 19 oxide and nitride films the median was 0.8 too, but that range was 0.5 to 1.6, and it predicted the changes between one laboratory's films no better than assuming none. In–Zn and In–Ga–Zn oxides read 0.45 to 0.75, and no oxide of Hf or Zr could be checked. Other temperatures are nearly unchecked, and the cold values can be much lower still, as Si₃N₄'s was at 100 K.", "cautions": ["Some of these results are doubtful; see the notes after them."], "at_300_k_w_per_m_k": 1.26, "along_x_y_and_z_at_300_k_w_per_m_k": [1.32, 1.09, 1.36], "by_temperature_w_per_m_k": {"100 K": 0.462, "150 K": 0.746, "200 K": 0.967, "250 K": 1.13, "300 K": 1.26, "400 K": 1.43, "500 K": 1.53, "600 K": 1.59}, "notes_on_the_results": {"cautions": ["In this cell, halving or doubling the Gaussian changes the value at 100 K by 15%."]}}, "dielectric_response": {"method": "Perturbation theory in r²SCAN+rVV10 by our DFT code, on a shifted 2×2×2 mesh, with the ions' part from the harmonic modes at Γ. One soft mode can dominate that part in a cell.", "known_error": "These weren't themselves checked against measurements. In 356 oxide cells both constants were a median 2% above those of a method in VASP, whose static constant erred by about 25% against measured oxides. That one was 1.6 to 1.8 times too high for five of nine films with much La or Zr, and only 0.4 to 0.6 of the four highest measured constants, those of Nb₂O₅, SrTa₂O₆, LaLuO₃ and a bismuth borate.", "electronic_dielectric_constant": 4.12, "static_dielectric_constant": 9.1, "mean_born_charges_e": {"N": -2.45, "O": -2.15, "Si": 3.29, "Zr": 4.37}}, "run_times": ["r²SCAN+rVV10 relaxation, perturbation theory with a field and Allen–Feldman sums in our DFT code (103 atoms): 427 s on 16 vCPUs (AMD EPYC)."]}